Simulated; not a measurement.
{"formula": "Ca2As", "space_group": "Fm-3m", "property": "optical response and colour of a metal", "method": {"name": "r²SCAN+rVV10", "program": "dft", "known_error": "In our tests on 21 metals, its reflectance near 633 nm missed the measured one by 4 percentage points in the median, but by 19 to 28 in copper, TiN and AuAl₂, and in an earlier test by 38 in VN."}, "notes": ["The spectrum is that of independent particles, without local fields or spin–orbit coupling. The free electrons' damping isn't calculated, but taken as 0.1 eV. The transitions between bands are smeared by 0.1 eV, and their lifetimes, which would smooth peaks and dips, are left out.", "A reflectance is a flat surface's at normal incidence, and the colour is that of its mirror reflection in daylight. They and ε are means over polarisations. The film is free-standing and has that mean ε, and the sunlight is AM1.5G. The sphere is far smaller than the wavelength, and a value for a range is a mean over photon energy. The dip is the lowest clear local minimum from 390 to 750 nm, and its place is only rough.", "The lowest plasmon is taken as the first energy at which ε₁ rises through zero with an ε₂ under 2, or under 5 if that zero is sharp. The strongest peak of energy loss can lie far higher."], "values": {"unscreened_plasma_energy_of_free_electrons_eV": 3.44, "lowest_plasmon_eV": 1.16, "interband_onset_eV": 1.34, "width_of_clear_window_above_plasmon_eV": 0.18, "reflectance_percent": {"450 nm": 21, "550 nm": 18, "633 nm": 20, "650 nm": 21}, "permittivity_at_633_nm": {"ε1": 3.6, "ε2": 3.9}, "dip_in_reflectance": {"wavelength_nm": 550, "reflectance_percent": 18}, "interband_ε2": {"0.5 eV": 0.05, "0.75 eV": 0.45, "1 eV": 0.13, "1.25 eV": 0.48, "1.5 eV": 2.6, "2 eV": 3.5, "3 eV": 3.6, "5 eV": 5.4}, "colour_CIELAB": {"L*": 50, "a*": 4, "b*": -5, "C*": 7}, "sunlight_absorbed_by_an_opaque_piece_percent": 69, "daylight_through_a_10_nm_film_percent": 70, "absorption_of_a_small_sphere_in_water_um2_per_um3": {"400 to 700 nm": 9.7, "700 to 1350 nm": 16}, "mean_interband_ε2_from_800_to_2500_nm": 0.65}, "structure": {"cell": {"a": 6.948}, "sites": [["Ca", "8c", 0.25, 0.25, 0.25], ["As", "4a", 0, 0, 0]], "relaxed_in": "r²SCAN+rVV10", "starting_structure": "a calculated one from the Alexandria database"}, "ground_state": {"method": "r²SCAN+rVV10", "program": "dft", "energy_above_hull_meV_per_atom": 75, "magnetic_order": "none"}, "notes_on_the_results": {"notes": ["With the transitions between bands, the lowest plasmon lies at 1.16 eV, where the mean ε₁ rises through zero and ε₂, with the free electrons' part, is 0.96.", "Up to 8 eV, the mean ε₂ of the transitions between bands has local peaks of 0.45 at 0.8 eV, 4.7 at 1.8 eV, 11 at 4.5 eV and 7.3 at 6.1 eV. It first reaches 1 at 1.34 eV. It stays under 1 from the plasmon up to 1.34 eV, which is a clear window of 0.18 eV.", "Between 0.5 and 5 eV, a small sphere of it in water absorbs with its most prominent peak at 1.01 eV, where its cross-section for each volume is 84 μm² per μm³ and ε is −3.4 + 1.3i. The sphere's plasmon needs ε₁ near −3.5 and a small ε₂.", "The remaining notes are on the crystal's structure and ground state.", "Another structure of this formula, one from the Materials Project in space group I4/mmm, lies 28 meV per atom below the crystal."]}, "run_times": {"this_property": ["r²SCAN+rVV10 single point with independent-particle optics (3 atoms, 9×9×9 k-mesh, 52 bands, k·p interpolation between the k-points): 28 s on 4 vCPUs (Intel Xeon)."]}}